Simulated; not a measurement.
{"title": "Selective deposition: binding and first reactions of NiCp₂ [bis(cyclopentadienyl)nickel] on amorphous Si₃N₄ with 4.3 NH₂ and 4.3 NH per nm²", "notation": "A star marks what is bound to the surface. Cp is cyclopentadienyl.", "series": [{"series": "Selective deposition: NiCp₂ [bis(cyclopentadienyl)nickel] on each surface", "what_changes": "the surface"}, {"series": "Selective deposition: each precursor on amorphous Si₃N₄ with 4.3 NH₂ and 4.3 NH per nm²", "what_changes": "the precursor"}], "method": {"slab": "The slab was cut from a glass that learned NEP potentials quenched from the melt, and that r²SCAN+rVV10 relaxed to zero stress. Its lower part is held, and the cut bonds there are capped with H. The learned PET-MAD-S 1.6 annealed both the glass and the slab's top, and r²SCAN+rVV10 then chose among several forms. For this record DFT relaxed all but the 39 held atoms of the slab's 105 (Si₃₁N₄₆H₂₈), in a periodic cell of 10.73 by 10.87 Å at 87° (1.16 nm²) that is 30 Å high.", "dft": "Plane-wave PAW DFT, with a cutoff of 510 eV (around which the plane waves fade out), the Γ point alone, Gaussian smearing of 0.01 eV and a dipole correction. Each gas is one molecule in a box, at the same cutoff. Structures were converged on r²SCAN+rVV10's own forces, to 0.03 eV/Å unless a doubt says otherwise, by our optimiser, in which a learned potential only chooses the next point. Each energy is then a single point with a search for lower electronic states, magnetic ones included. The values in HSE06-D3(BJ), optB88-vdW, rev-vdW-DF2 and ωB97M-V are such single points on r²SCAN+rVV10's structures, and not those methods' own minima or saddles.", "search_for_poses": "Poses of the whole molecule were proposed by the learned potential PET-MAD-S 1.6.0 and another learned potential, from 240 starts and by brief heating. DFT relaxed 7 of the lowest. The bound state is the lowest that stayed whole, of those and of the reactions' own starts, and a lower one may exist.", "search_for_reactions": "The sorts of reaction were chosen by rule, from the molecule's groups and the face's sites. Each was searched with the potential PET-MAD (PET-MAD-S 1.6, learned from r²SCAN without spin), with D3(BJ) added, from many docked starts at a few sites of each kind and from the lowest poses, by climbing from half-made bonds and by driving them. A second search with a learned potential proposed further paths. DFT followed the likeliest paths of the likeliest sorts, going by their tops and by how firmly their products are held. A product is its own path's, and a lower one may lie at another site. A saddle has a negative curvature in DFT, and was followed down on both sides. No barrier was searched for between the gas, the bound state and a path's own start. A lower path, or another reaction altogether, may exist.", "warnings": "The optimiser's points go through the program's interface for dynamics, which can warn of a trajectory's energy whenever the search jumps to an unrelated structure. A real change of electronic state at a given structure shows against its single point, and is then listed as a doubt.", "states": "All of these are r²SCAN+rVV10's, unless a key names another method. An atom's number is its place in the cell, and a bonded neighbour is any atom within about 1.3 times the sum of the covalent radii, which at a saddle can be a mere contact. Energies count from the surface before the step, with any arriving gas far away. An imaginary wavenumber is from DFT's curvature along a direction that the optimiser's model gave, so its size is a lower limit. Atoms' moments are Hirshfeld's. A slab's gap and edges are those of the whole thin slab at its k-points, surface states and underside included, so they aren't the material's own. Where a molecule has no bound empty level, its LUMO is a state of its box. The dipole is the whole cell's, and is positive where its positive end is on top. Lists of vibrations hold the other atoms still, and so can give a smaller imaginary one. Positions are those of the molecule and the atoms that hold it, with the vacuum along +z."}, "known_errors": ["This method's transition states missed our check against measurements: r²SCAN+rVV10 put 18 of 19, mostly of small molecules on silicon and metals, lower against the gas than experiments do, and was off by 0.38 eV on average (76% of their mean size, or 3.7 decades in a rate at 250 °C), and rev-vdW-DF2 by 0.30 eV (59%). A second check judged r²SCAN+rVV10's mean errors by pass marks that we fixed beforehand. Its measurements are mostly of small molecules, and its desorptions mostly of weakly bound ones, near 200 K. The 55 free-energy barriers to desorption from metals were 22% off, mostly too high, which passes, but is no better than guessing one value for all (rev-vdW-DF2 was 30% off, mostly too low, and misses). Without Au and Ag r²SCAN+rVV10's error is 32%, which would miss. The 31 on bare oxides and graphite were 18% off, which passes (rev-vdW-DF2 was 29% off, and misses). The 20 prefactors of desorption were 1.5 decades off, mostly too high, which only just passes, but is no better than guessing one value for all. The 16 free-energy barriers to a first reaction on metals were 26% off, mostly too low, which misses (rev-vdW-DF2 was 26% off, mostly too low, and misses). The 14 free-energy barriers to a layer's decomposition on metals were 51% off, mostly too high, which misses, and is no better than guessing one value for all (rev-vdW-DF2 was 50% off, and misses). The worst was four times too high, in a perfect layer that left its fragments no free site, and 3 more layers gave no value. The 10 chances that a precursor reacts at a collision were 4.2 decades off, too high in 8, which misses, and is no better than guessing one value for all (rev-vdW-DF2 was 4.0 decades off, too high in 8, and misses). About half of those references are our estimates from the dose that saturates a face, whereas the calculation is for its best site. The 12 chances that H₂ or CH₄ reacts at a collision with a metal were 1.6 decades off, too high in 12, which passes (rev-vdW-DF2 was 1.0 decades off, too high in 10, and passes). The 43 full layers' densities were 27% off, which misses. On metals the outcome was right for 42 of 43 molecules that react on heating, and 18 of 27 that leave whole, which misses. Another 5 of its slowest cases hadn't ended. No rate was checked for a precursor of Mo, Ru or Hf, on a native oxide, or for any precursor on a layer.", "In r²SCAN+rVV10, 39 bound states moved by 0.02 eV on average (1% of the binding), and by 0.2 eV at most. The tops of 34 fastest reactions moved by 0.11 eV (11% of the barrier): four were lower by 0.1 to 0.5 eV, and three were higher, the worst by 0.8 and 1.2 eV. Once a slower reaction's top fell by 0.5 eV, which made it the fastest. Both searches share their potentials and their rules for sites, so they can miss the same path.", "Outside the rates, energies are electronic ones, extrapolated to no smearing, with no zero-point, thermal or entropy terms and no spin–orbit coupling. They hold for this slab and coverage, and the slab's size wasn't varied for this case.", "The face is one ideal slab, without steps, defects or impurities other than any that its description names, and it carries one such molecule in each cell.", "These are calculated steps on ideal slabs, and no forecast of whether or where a film grows, even where the methods agree. A rule that we built on such steps called 22 of 50 published cases of selective deposition rightly (44%), where always saying “no selectivity” gets 25.", "The Si₃N₄ slab isn't in its lowest form. The values here count from the slab as it was prepared, unless they say otherwise."], "doubts": ["This is one patch of 1.2 nm² of one glass, whose sites differ from each other and from other patches'. Its top has tetrahedra that share an edge, which may be unusually reactive."], "binding": {"value": {"quantity": "adsorption energy, which is negative where it binds. With its sign turned it's the barrier to desorption, if none lies in the way of adsorption", "eV": {"r²SCAN+rVV10": -0.72, "HSE06-D3(BJ)": -0.77, "optB88-vdW": -0.82, "rev-vdW-DF2": -0.61, "ωB97M-V": -0.79}, "agreement": "The slab's 5 methods with dispersion agree on the sign, and span 0.21 eV, or 29% of r²SCAN+rVV10's value."}, "relaxed_poses_above_the_lowest_in_r²SCAN+rVV10_eV": "0.00, 0.02, 0.02, 0.02, 0.08, 0.32, 0.46. These are the relaxations' own energies, before any search for a lower magnetic state.", "held_by": "no bond or hydrogen bond, going by distances", "shortest_distances_Å": {"its H to the face's H": 2.15}, "states": {"the surface alone": {"bonded_neighbours_Å": {"Si59": "N55 1.70, N49 1.73, N50 1.73, N72 1.75, Si69 2.41", "H87": "N68 1.01"}, "bader_charges_e": {"Si59": 3.2, "H87": 0.39}, "gap_eV": {"r²SCAN+rVV10": 3.77, "HSE06-D3(BJ)": 4.4}, "band_edges_from_the_vacuum_eV": {"r²SCAN+rVV10": {"highest_filled": -4.53, "lowest_empty": -0.76}, "HSE06-D3(BJ)": {"highest_filled": -5.15, "lowest_empty": -0.75}}, "dipole_e_Å": 0.48}, "the free molecule": {"bonded_neighbours_Å": {"Ni106": "10 C at 2.17 to 2.17", "H124": "C119 1.08"}, "bader_charges_e": {"Ni106": 0.83, "H124": 0.04}, "moments_muB": {"molecule": 2.0, "Ni106": 1.23}, "homo_lumo_gap_eV": {"r²SCAN+rVV10": 1.9, "HSE06-D3(BJ)": 3.51}}, "the bound molecule": {"bonded_neighbours_Å": {"Si59": "N55 1.70, N49 1.72, N50 1.73, N72 1.75, Si69 2.41", "H87": "N68 1.01", "Ni106": "10 C at 2.15 to 2.18", "H124": "C119 1.08"}, "bader_charges_e": {"Si59": 3.2, "H87": 0.39, "Ni106": 0.82, "H124": 0.08, "sum over the atoms from the gas": -0.01}, "moments_muB": {"cell": 2.0, "Ni106": 1.23}, "gap_eV": {"r²SCAN+rVV10": 1.86, "HSE06-D3(BJ)": 3.48}, "dipole_e_Å": 0.54}}, "vibrations": {"method": "r²SCAN+rVV10, harmonic, with imaginary wavenumbers written as negative", "moving_atoms": "C10H10Ni", "zero_point_energy_less_the_reactants_eV": 0.03, "wavenumbers_per_cm": [3234, 3233, 3224, 3221, 3220, 3214, 3208, 3205, 3203, 3194, 1450, 1449, 1447, 1446, 1365, 1363, 1355, 1353, 1282, 1276, 1134, 1133, 1078, 1072, 1066, 1063, 1027, 1023, 1020, 1016, 917, 899, 896, 884, 860, 857, 852, 849, 825, 808, 801, 799, 779, 777, 623, 619, 610, 607, 363, 271, 271, 258, 187, 185, 136, 132, 80, 75, 55, 46, 40, 25, 21]}, "positions_Å": "N49 11.11 7.06 11.75; N50 11.70 9.68 11.60; N55 8.96 8.87 12.38; Si59 10.64 8.58 12.41; N68 7.96 11.25 12.90; Si69 12.87 9.37 12.83; N72 11.59 8.82 13.86; H87 7.80 10.67 13.71; Ni106 9.53 8.06 17.18; C107 9.83 6.24 16.01; C108 10.96 6.45 16.85; C109 10.52 6.43 18.20; C110 9.12 6.20 18.20; C111 8.69 6.08 16.85; H112 9.83 6.20 14.93; H113 11.98 6.60 16.52; H114 11.14 6.58 19.07; H115 8.49 6.14 19.08; H116 7.68 5.91 16.53; C117 8.54 9.75 18.13; C118 8.15 9.68 16.76; C119 9.31 9.83 15.96; C120 10.42 9.99 16.83; C121 9.95 9.94 18.17; H122 7.89 9.65 18.98; H123 7.14 9.53 16.40; H124 9.38 9.79 14.88; H125 11.45 10.09 16.52; H126 10.55 10.01 19.06"}, "reactions": [{"sort": "exchange of its C₅H₅ with the face's N–H", "equation": "N–H* + NiCp₂ → N–Ni(C₅H₅)* + CpH", "reacting_bonds": {"where_the_path's_search_began": "at an NH₂ bonded to one Si, with that group's own hydrogen", "bonds_to_form": ["H99–C121", "Ni106–N97"], "bonds_to_break": ["N97–H99"], "bonds_free_to_break_or_stay": ["Ni106–C117", "Ni106–C118", "Ni106–C119", "Ni106–C120", "Ni106–C121"]}, "outcome": "Two saddles were found on the path. Another proposed path has a saddle 0.33 eV lower in r²SCAN+rVV10, but was passed over, as its product was poorer or its other stages higher or not found. The product has a lower form, which a learned potential found and DFT relaxed, and the way to it wasn't calculated.", "doubts": ["Some of these results are doubtful; see the notes after them."], "values": [{"quantity": "barrier, from the bound molecule to the highest saddle", "eV": {"r²SCAN+rVV10": 1.47, "HSE06-D3(BJ)": 1.76, "optB88-vdW": 1.15, "rev-vdW-DF2": 1.14, "ωB97M-V": 1.98}, "agreement": "The slab's 5 methods with dispersion span 0.84 eV, or 57% of r²SCAN+rVV10's value."}, {"quantity": "energy of the highest saddle, from the reactants apart", "eV": {"r²SCAN+rVV10": 0.75, "HSE06-D3(BJ)": 0.99, "optB88-vdW": 0.33, "rev-vdW-DF2": 0.52, "ωB97M-V": 1.19}, "agreement": "The slab's 5 methods with dispersion agree on the sign, and span 0.86 eV, or 115% of r²SCAN+rVV10's value."}, {"quantity": "reaction energy with all the products on the surface, from the reactants apart", "eV": {"r²SCAN+rVV10": 0.01, "HSE06-D3(BJ)": 0.34, "optB88-vdW": -0.43, "rev-vdW-DF2": -0.18, "ωB97M-V": 0.38}, "agreement": "The slab's 5 methods with dispersion disagree on the sign, and span 0.81 eV."}, {"quantity": "reaction energy with the by-product in the gas, from the reactants apart", "eV": {"r²SCAN+rVV10": 0.87, "HSE06-D3(BJ)": 0.64, "optB88-vdW": 0.61, "rev-vdW-DF2": 0.79, "ωB97M-V": 0.75}, "agreement": "The slab's 5 methods with dispersion agree on the sign, and span 0.26 eV, or 30% of r²SCAN+rVV10's value."}, {"quantity": "the same, with the product in its settled form", "eV": {"r²SCAN+rVV10": 0.62, "HSE06-D3(BJ)": 0.42, "optB88-vdW": 0.48, "rev-vdW-DF2": 0.65, "ωB97M-V": 0.47}, "agreement": "The slab's 5 methods with dispersion agree on the sign, and span 0.23 eV, or 37% of r²SCAN+rVV10's value."}, {"quantity": "desorption energy of the by-product, which includes the surface's relaxation afterwards, with no barrier searched for", "eV": {"r²SCAN+rVV10": 0.86, "HSE06-D3(BJ)": 0.3, "optB88-vdW": 1.04, "rev-vdW-DF2": 0.97, "ωB97M-V": 0.37}, "agreement": "The slab's 5 methods with dispersion agree on the sign, and span 0.74 eV, or 86% of r²SCAN+rVV10's value."}], "notes": ["Where two minima follow each other on the path, the saddle between them wasn't located. They can differ in conformation or in bonding."], "states": [{"state": "the path's start", "is": "a minimum", "energy_eV": -0.7, "lengths_Å": {"H99–C121": 3.15, "Ni106–N97": 3.84, "N97–H99": 1.01, "Ni106–C117": 2.21, "Ni106–C118": 2.19, "Ni106–C119": 2.15, "Ni106–C120": 2.15, "Ni106–C121": 2.19}, "bonded_neighbours_Å": {"N97": "H98 1.01, H99 1.01, Si63 1.72", "H99": "N97 1.01", "Ni106": "10 C at 2.15 to 2.21", "C117": "H122 1.08, C121 1.42, C118 1.42, Ni106 2.21", "C118": "H123 1.08, C119 1.42, C117 1.42, Ni106 2.19", "C119": "H124 1.08, C118 1.42, C120 1.42, Ni106 2.15", "C120": "H125 1.08, C121 1.42, C119 1.42, Ni106 2.15", "C121": "H126 1.08, C120 1.42, C117 1.42, Ni106 2.19"}, "bader_charges_e": {"N97": -1.57, "H99": 0.39, "Ni106": 0.83, "C117": -0.13, "C118": -0.12, "C119": -0.12, "C120": -0.12, "C121": -0.12, "sum over the atoms from the gas": -0.01}, "moments_muB": {"cell": 2.0, "Ni106": 1.23}, "gap_eV": {"r²SCAN+rVV10": 1.85, "HSE06-D3(BJ)": 3.45}, "dipole_e_Å": 0.47}, {"state": "saddle 1", "is": "a saddle", "energy_eV": -0.17, "lengths_Å": {"H99–C121": 2.65, "Ni106–N97": 2.85, "N97–H99": 1.02, "Ni106–C117": 3.1, "Ni106–C118": 2.74, "Ni106–C119": 2.07, "Ni106–C120": 2.08, "Ni106–C121": 2.77}, "angles_deg": {"N97–H99–C121": 121, "Ni106–C121–H99": 64, "H99–N97–Ni106": 80, "C117–Ni106–N97": 64, "C118–Ni106–N97": 81, "C119–Ni106–N97": 110, "C120–Ni106–N97": 102, "C121–Ni106–N97": 72}, "imaginary_wavenumber_per_cm": 41, "bonded_neighbours_Å": {"N97": "H98 1.01, H99 1.02, Si63 1.74", "H99": "N97 1.02", "Ni106": "C119 2.07, C120 2.08, C110 2.12, C109 2.13, C111 2.15, C108 2.19, C107 2.19", "C117": "H122 1.08, C121 1.40, C118 1.40", "C118": "H123 1.08, C117 1.40, C119 1.43", "C119": "H124 1.08, C118 1.43, C120 1.44, Ni106 2.07", "C120": "H125 1.08, C121 1.43, C119 1.44, Ni106 2.08", "C121": "H126 1.08, C117 1.40, C120 1.43"}, "bader_charges_e": {"N97": -1.56, "H99": 0.39, "Ni106": 0.81, "C117": -0.07, "C118": -0.09, "C119": -0.17, "C120": -0.17, "C121": -0.07}, "moments_muB": {"cell": 2.0, "Ni106": 1.24, "C121": 0.15, "C118": 0.14}, "gap_eV": {"r²SCAN+rVV10": 1.59, "HSE06-D3(BJ)": 2.85}, "dipole_e_Å": 0.28}, {"state": "intermediate 1", "is": "a minimum", "energy_eV": -0.43, "lengths_Å": {"H99–C121": 2.72, "Ni106–N97": 2.12, "N97–H99": 1.03, "Ni106–C117": 3.47, "Ni106–C118": 3.05, "Ni106–C119": 2.17, "Ni106–C120": 2.17, "Ni106–C121": 3.04}}, {"state": "intermediate 2", "is": "a minimum", "energy_eV": -0.26, "lengths_Å": {"H99–C121": 2.39, "Ni106–N97": 1.96, "N97–H99": 1.03, "Ni106–C117": 3.61, "Ni106–C118": 3.46, "Ni106–C119": 2.6, "Ni106–C120": 2.05, "Ni106–C121": 2.92}}, {"state": "saddle 2", "is": "a saddle", "energy_eV": 0.75, "lengths_Å": {"H99–C121": 1.32, "Ni106–N97": 1.93, "N97–H99": 1.46, "Ni106–C117": 3.49, "Ni106–C118": 3.12, "Ni106–C119": 2.17, "Ni106–C120": 2.07, "Ni106–C121": 2.91}, "angles_deg": {"N97–H99–C121": 151, "Ni106–C121–H99": 52, "H99–N97–Ni106": 87, "C117–Ni106–N97": 61, "C118–Ni106–N97": 76, "C119–Ni106–N97": 99, "C120–Ni106–N97": 92, "C121–Ni106–N97": 64}, "imaginary_wavenumber_per_cm": 1183, "bonded_neighbours_Å": {"N97": "H98 1.02, Si63 1.76, Ni106 1.93", "H99": "C121 1.32", "Ni106": "N97 1.93, C110 2.03, C120 2.07, C107 2.08, C109 2.09, C111 2.11, C108 2.15, C119 2.17", "C117": "H122 1.08, C118 1.37, C121 1.45", "C118": "H123 1.08, C117 1.37, C119 1.44", "C119": "H124 1.08, C120 1.42, C118 1.44, Ni106 2.17", "C120": "H125 1.08, C119 1.42, C121 1.46, Ni106 2.07", "C121": "H126 1.08, H99 1.32, C117 1.45, C120 1.46"}, "bader_charges_e": {"N97": -1.54, "H99": 0.32, "Ni106": 0.76, "C117": -0.04, "C118": -0.07, "C119": -0.13, "C120": -0.12, "C121": -0.15}, "gap_eV": {"r²SCAN+rVV10": 1.67, "HSE06-D3(BJ)": 3.15}, "dipole_e_Å": 0.41}, {"state": "the path's end", "is": "a minimum", "energy_eV": 0.01, "lengths_Å": {"H99–C121": 1.09, "Ni106–N97": 1.89, "N97–H99": 3.07, "Ni106–C117": 3.47, "Ni106–C118": 3.04, "Ni106–C119": 2.06, "Ni106–C120": 2.01, "Ni106–C121": 3.07}, "bonded_neighbours_Å": {"N97": "H98 1.02, Si63 1.73, Ni106 1.89", "H99": "C121 1.09", "Ni106": "N97 1.89, C120 2.01, C119 2.06, C109 2.08, C110 2.09, C107 2.11, C108 2.13, C111 2.17", "C117": "H122 1.08, C118 1.34, C121 1.50", "C118": "H123 1.08, C117 1.34, C119 1.46", "C119": "H124 1.08, C120 1.42, C118 1.46, Ni106 2.06", "C120": "H125 1.08, C119 1.42, C121 1.51, Ni106 2.01", "C121": "H99 1.09, H126 1.10, C117 1.50, C120 1.51"}, "bader_charges_e": {"N97": -1.59, "H99": 0.04, "Ni106": 0.79, "C117": -0.04, "C118": -0.04, "C119": -0.12, "C120": -0.11, "C121": 0.04}, "gap_eV": {"r²SCAN+rVV10": 1.59, "HSE06-D3(BJ)": 3.06}, "dipole_e_Å": 0.7}, {"state": "the surface after the step", "is": "a minimum", "lengths_Å": {"Ni106–N97": 1.81}, "bonded_neighbours_Å": {"N97": "H98 1.02, Si63 1.73, Ni106 1.81", "Ni106": "N97 1.81, C110 2.10, C109 2.11, C108 2.14, C111 2.15, C107 2.16"}, "bader_charges_e": {"N97": -1.64, "Ni106": 0.86}, "moments_muB": {"cell": 2.0, "Ni106": 1.37, "N97": 0.18}, "gap_eV": {"r²SCAN+rVV10": 1.48, "HSE06-D3(BJ)": 3.05}, "band_edges_from_the_vacuum_eV": {"r²SCAN+rVV10": {"highest_filled": -4.61, "lowest_empty": -3.13}, "HSE06-D3(BJ)": {"highest_filled": -5.2, "lowest_empty": -2.15}}, "dipole_e_Å": 0.44}, {"state": "the leaving gas", "is": "a molecule of C₅H₆", "lengths_Å": {"H99–C121": 1.1}, "bonded_neighbours_Å": {"H99": "C121 1.10", "C117": "H122 1.08, C118 1.35, C121 1.50", "C118": "H123 1.08, C117 1.35, C119 1.46", "C119": "H124 1.08, C120 1.35, C118 1.46", "C120": "H125 1.08, C119 1.35, C121 1.50", "C121": "H126 1.10, H99 1.10, C117 1.50, C120 1.50"}, "bader_charges_e": {"H99": 0.03, "C117": -0.05, "C118": -0.04, "C119": -0.04, "C120": -0.05, "C121": 0.02}, "homo_lumo_gap_eV": {"r²SCAN+rVV10": 4.15, "HSE06-D3(BJ)": 5.0}}, {"state": "the settled product", "bonded_neighbours_Å": {"N97": "H98 1.01, Si63 1.70, Ni106 1.87", "Ni106": "N97 1.87, N103 2.17, C109 2.18, C110 2.20, C108 2.20, C107 2.21, C111 2.23"}, "bader_charges_e": {"N97": -1.68, "Ni106": 0.95}, "moments_muB": {"cell": 2.0, "Ni106": 1.4, "N97": 0.16}, "gap_eV": {"r²SCAN+rVV10": 1.48, "HSE06-D3(BJ)": 3.32}, "dipole_e_Å": 0.28}], "vibrations_at_its_top": {"method": "r²SCAN+rVV10, harmonic, with imaginary wavenumbers written as negative", "moving_atoms": "C10H12NNi", "zero_point_energy_less_the_reactants_eV": -0.05, "wavenumbers_per_cm": [3405, 3267, 3243, 3224, 3217, 3206, 3201, 3198, 3186, 3175, 3160, 1547, 1525, 1479, 1426, 1425, 1385, 1377, 1356, 1331, 1300, 1277, 1263, 1138, 1122, 1113, 1075, 1070, 1066, 1065, 1039, 1016, 999, 994, 938, 927, 910, 892, 866, 854, 848, 842, 833, 812, 803, 787, 780, 770, 762, 694, 645, 601, 600, 583, 527, 376, 372, 345, 308, 278, 266, 203, 181, 155, 141, 102, 94, 76, 64, 63, 34, -1183]}, "positions_Å": {"saddle 2": "Si63 1.43 4.30 12.50; N97 1.16 5.03 14.08; H98 0.63 5.88 13.87; H99 0.24 4.53 15.10; Ni106 2.28 5.63 15.53; C107 3.88 6.17 16.74; C108 3.93 4.75 16.58; C109 3.99 4.48 15.21; C110 4.04 5.75 14.51; C111 4.04 6.80 15.47; H112 3.79 6.69 17.68; H113 3.84 4.02 17.37; H114 3.89 3.53 14.72; H115 4.06 5.88 13.44; H116 4.08 7.85 15.26; C117 -1.19 5.78 15.92; C118 -0.50 6.94 16.12; C119 0.77 6.62 16.73; C120 0.81 5.21 16.94; C121 -0.36 4.64 16.27; H122 -2.16 5.69 15.44; H123 -0.81 7.94 15.84; H124 1.39 7.35 17.24; H125 1.39 4.70 17.69; H126 -0.77 3.69 16.57", "the surface after the step": "Si63 1.41 4.25 12.38; N97 1.28 4.89 13.98; H98 0.69 5.72 14.03; Ni106 2.76 4.87 15.00; C107 3.07 6.39 16.50; C108 3.28 5.10 17.07; C109 4.33 4.47 16.35; C110 4.78 5.38 15.34; C111 4.00 6.56 15.44; H112 2.33 7.10 16.81; H113 2.73 4.66 17.88; H114 4.73 3.48 16.54; H115 5.53 5.15 14.59; H116 4.06 7.42 14.78"}, "notes_on_the_results": {"doubts": ["The total spin changes between intermediate 1 and intermediate 2. The crossing between the spin states wasn't calculated, and may lie higher or slow the step.", "The total spin changes between the path's end and the products apart. The crossing between the spin states wasn't calculated, and may lie higher or slow the step."]}}], "rates": {"about": "Rates are by transition-state theory, from each named method's energies on r²SCAN+rVV10's structures, with a value for each temperature. The spread is the range of the methods' logarithms. rev-vdW-DF2 and optB88-vdW are close kin, so their agreement shows little. Gases are ideal, with their translation, rigid rotation, symmetry number and spin. Calculated vibrations are r²SCAN+rVV10's harmonic ones, of the whole molecule and of the surface's light atoms that it engages. A small imaginary one counts as real, and any under 50 cm⁻¹ is raised to that. Every site is taken to cover 0.2 nm², to match the calculated one, to ignore its neighbours and to trap each molecule that strikes it while it's empty. Desorption follows from that by detailed balance. “At once” marks a constant over kT/h, about 10¹³ s⁻¹, where this theory fails and no spread is given. A reaction's rate is how fast an unreacted site is converted for good, if that were its only reaction. A product can fall back until its by-product leaves, or until a further step uses it up, which is assumed to take a second. Only the time that a site spends unreacted is counted, so a rate can exceed that step's. The rate includes the wait for a molecule, so it can't exceed the collisions, and methods that all reach that limit may still differ on the barrier. Tunnelling, other conformers and a weakly bound molecule's free gliding are left out, so the spread isn't the whole error. These are single steps on an ideal face, and not rates of growth.", "celsius": [150, 250, 350, 450], "gas_pressure_Pa": 10, "log10_collisions_with_a_site_per_second": [4.3, 4.2, 4.2, 4.2], "the_whole_molecule": {"vibrations": "calculated", "entropy_of_adsorption_J_per_mol_K_at_250_C_and_1_bar": -160, "desorption": {"log10_prefactor_per_second_at_250_C": 16.4, "arrhenius_activation_energy_eV_at_250_C": {"r²SCAN+rVV10": 0.6, "rev-vdW-DF2": 0.5, "optB88-vdW": 0.7, "HSE06-D3(BJ)": 0.66, "ωB97M-V": 0.67}, "log10_rate_constant_per_second": {"r²SCAN+rVV10": [9.1, 10.5, 11.5, 12.1], "rev-vdW-DF2": [10.4, 11.5, 12.3, 12.8], "optB88-vdW": [8.0, 9.6, 10.7, 11.4], "HSE06-D3(BJ)": [8.4, 10.0, 11.0, 11.7], "ωB97M-V": [8.3, 9.9, 10.9, 11.6], "spread": [2.4, 1.9, 1.6, 1.4]}}, "log10_share_of_sites_taken_if_it_did_not_react": {"r²SCAN+rVV10": [-4.9, -6.3, -7.3, -7.9], "rev-vdW-DF2": [-6.1, -7.3, -8.1, -8.7], "optB88-vdW": [-3.7, -5.4, -6.5, -7.3], "HSE06-D3(BJ)": [-4.2, -5.8, -6.8, -7.5], "ωB97M-V": [-4.0, -5.6, -6.7, -7.5], "spread": [2.4, 1.9, 1.6, 1.4]}}, "reactions": [{"equation": "N–H* + NiCp₂ → N–Ni(C₅H₅)* + CpH", "vibrations": "calculated", "over_its_transition_state_from_the_bound_molecule": {"log10_prefactor_per_second_at_250_C": 10.1, "arrhenius_activation_energy_eV_at_250_C": {"r²SCAN+rVV10": 1.35, "rev-vdW-DF2": 1.02, "optB88-vdW": 1.03, "HSE06-D3(BJ)": 1.65, "ωB97M-V": 1.87}, "log10_rate_constant_per_second": {"r²SCAN+rVV10": [-6.0, -2.9, -0.8, 0.7], "rev-vdW-DF2": [-2.0, 0.3, 1.9, 3.0], "optB88-vdW": [-2.2, 0.2, 1.8, 2.9], "HSE06-D3(BJ)": [-9.5, -5.8, -3.2, -1.4], "ωB97M-V": [-12.1, -7.9, -5.0, -2.9], "spread": [10.1, 8.2, 6.9, 5.9]}}, "log10_reverse_rate_constant_per_second": {"r²SCAN+rVV10": [5.6, 7.1, 8.0, 8.7], "rev-vdW-DF2": [6.0, 7.4, 8.3, 9.0], "optB88-vdW": [5.4, 6.8, 7.8, 8.6], "HSE06-D3(BJ)": [6.7, 7.9, 8.7, 9.4], "ωB97M-V": [4.7, 6.3, 7.4, 8.2], "spread": [2.0, 1.6, 1.3, 1.2]}, "desorption_of_its_by_product": {"log10_prefactor_per_second_at_250_C": 19.2, "arrhenius_activation_energy_eV_at_250_C": {"r²SCAN+rVV10": 0.73, "rev-vdW-DF2": 0.84, "optB88-vdW": 0.91}, "log10_rate_constant_per_second": {"r²SCAN+rVV10": [10.5, 12.2, "at once", "at once"], "rev-vdW-DF2": [9.2, 11.1, 12.4, "at once"], "optB88-vdW": [8.4, 10.5, 11.9, 12.9], "HSE06-D3(BJ)": ["at once", "at once", "at once", "at once"], "ωB97M-V": ["at once", "at once", "at once", "at once"]}}, "log10_chance_that_a_colliding_molecule_reacts_before_it_leaves": {"r²SCAN+rVV10": [-15.1, -13.4, -12.3, -11.4], "rev-vdW-DF2": [-12.4, -11.2, -10.4, -9.8], "optB88-vdW": [-10.1, -9.4, -8.9, -8.5], "HSE06-D3(BJ)": [-18.0, -15.7, -14.2, -13.1], "ωB97M-V": [-20.4, -17.7, -15.9, -14.5], "spread": [10.3, 8.3, 7.0, 6.0]}, "log10_rate_per_site_per_second": {"r²SCAN+rVV10": [-10.9, -9.2, -8.1, -7.2], "rev-vdW-DF2": [-8.1, -7.0, -6.2, -5.6], "optB88-vdW": [-5.9, -5.2, -4.7, -4.3], "HSE06-D3(BJ)": [-13.7, -11.5, -10.0, -8.9], "ωB97M-V": [-16.1, -13.5, -11.7, -10.3], "spread": [10.2, 8.3, 7.0, 6.0]}}]}, "run_times": ["placing of the adsorbate's starts, by geometry alone: 3 s on 4 vCPUs (Intel Xeon).", "relaxations with a learned potential, and not DFT, 2 runs (126 atoms): 2 to 40 s each on one shared H100.", "anneals by molecular dynamics, and relaxations with a learned potential, and not DFT, 2 runs (115 to 126 atoms): 48 to 51 s each on one shared H100.", "search for poses with the learned potential PET-MAD-S 1.6.0 and D3 (126 atoms): 2,000 s on 16 vCPUs (AMD EPYC).", "r²SCAN+rVV10 relaxation, with the learned potential PET-MAD choosing the steps, 13 runs (105 to 126 atoms): 33 to 520 s each on 16 vCPUs (AMD EPYC, Intel Xeon).", "r²SCAN+rVV10 single point, with a search for lower electronic states, 13 runs (105 to 126 atoms): 37 to 474 s each on 16 vCPUs (AMD EPYC, Intel Xeon).", "r²SCAN+rVV10 relaxation of a molecule in the DFT code, with the learned potential PET-MAD choosing the steps (21 atoms): 54 s on 16 vCPUs (AMD EPYC).", "r²SCAN+rVV10 single point of a molecule in the DFT code, with a search for lower electronic states (21 atoms): 29 s on 16 vCPUs (AMD EPYC).", "search for the step's paths with the learned potential PET-MAD and D3(BJ) (126 atoms): 6,463 s on 16 vCPUs (AMD EPYC).", "first guesses at the step's saddles with the learned potential PET-MAD and D3(BJ) (126 atoms): 859 s on 16 vCPUs (AMD EPYC).", "searches for saddles and their ends with a learned potential, and not DFT, 3 runs (126 atoms): 37 to 362 s each on one shared H100.", "turning groups about their bonds, with no energies: 3 s on 4 vCPUs (AMD EPYC).", "checks of the proposed structures with the learned potential PET-MAD and D3(BJ) (126 atoms): 1,596 s on 8 vCPUs (AMD EPYC).", "r²SCAN+rVV10 search for saddles and their ends in the DFT code, with the learned potential PET-MAD choosing the steps (126 atoms): 1,428 s on 32 vCPUs (AMD EPYC).", "r²SCAN+rVV10 search for saddles and their ends in the DFT code, with the learned potential PET-MAD choosing the steps, 2 runs (126 atoms): 1,722 to 6,939 s each on 16 vCPUs (AMD EPYC, Intel Xeon).", "r²SCAN+rVV10 relaxation of a molecule in the DFT code, with the learned potential PET-MAD choosing the steps (11 atoms): 88 s on 8 vCPUs (Intel Xeon).", "r²SCAN+rVV10 single point of a molecule in the DFT code, with a search for lower electronic states (11 atoms): 182 s on 8 vCPUs (Intel Xeon).", "rev-vdW-DF2 single point, with a search for lower electronic states, 3 runs (105 to 126 atoms): 24 to 274 s each on 16 vCPUs (AMD EPYC, Intel Xeon).", "optB88-vdW single point, with a search for lower electronic states, 3 runs (105 to 126 atoms): 27 to 149 s each on 16 vCPUs (AMD EPYC, Intel Xeon).", "HSE06-D3(BJ) single point, with a search for lower electronic states, 2 runs (115 to 126 atoms): 128 to 875 s each on 16 vCPUs (AMD EPYC, Intel Xeon).", "ωB97M-V single point, with a search for lower electronic states, 2 runs (115 to 126 atoms): 985 to 1,500 s each on 16 vCPUs (AMD EPYC, Intel Xeon).", "rev-vdW-DF2 single point of a molecule in the DFT code, with a search for lower electronic states (21 atoms): 25 s on 16 vCPUs (AMD EPYC).", "optB88-vdW single point of a molecule in the DFT code, with a search for lower electronic states (21 atoms): 25 s on 16 vCPUs (AMD EPYC).", "HSE06-D3(BJ) single point of a molecule in the DFT code, with a search for lower electronic states (21 atoms): 99 s on 16 vCPUs (Intel Xeon).", "ωB97M-V single point of a molecule in the DFT code, with a search for lower electronic states (21 atoms): 444 s on 16 vCPUs (Intel Xeon).", "rev-vdW-DF2 single point of a molecule in the DFT code, with a search for lower electronic states (11 atoms): 18 s on 8 vCPUs (AMD EPYC).", "optB88-vdW single point of a molecule in the DFT code, with a search for lower electronic states (11 atoms): 20 s on 8 vCPUs (AMD EPYC).", "HSE06-D3(BJ) single point of a molecule in the DFT code, with a search for lower electronic states (11 atoms): 25 s on 8 vCPUs (AMD EPYC).", "ωB97M-V single point of a molecule in the DFT code, with a search for lower electronic states (11 atoms): 75 s on 8 vCPUs (AMD EPYC).", "HSE06-D3(BJ) single point, with a search for lower electronic states (105 atoms): 12 s on one H200.", "ωB97M-V single point, with a search for lower electronic states (105 atoms): 26 s on one H200.", "rev-vdW-DF2 single points on 5 structures in the DFT code, with a search for lower electronic states (126 atoms): 411 s on 16 vCPUs (Intel Xeon).", "optB88-vdW single points on 5 structures in the DFT code, with a search for lower electronic states (126 atoms): 357 s on 16 vCPUs (AMD EPYC).", "HSE06-D3(BJ) single points on 5 structures in the DFT code, with a search for lower electronic states (126 atoms): 2,835 s on 16 vCPUs (Intel Xeon).", "ωB97M-V single points on 5 structures in the DFT code, with a search for lower electronic states (126 atoms): 6,482 s on 16 vCPUs (Intel Xeon).", "r²SCAN+rVV10 force constants by finite differences in the DFT code, 9 runs (21 to 126 atoms): 129 to 3,324 s each on 16 vCPUs (AMD EPYC, Intel Xeon).", "r²SCAN+rVV10 force constants by finite differences in the DFT code (11 atoms): 695 s on 8 vCPUs (Intel Xeon)."]}